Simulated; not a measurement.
{"formula": "Ti4Al2ON", "space_group": "P-3m1", "property": "Bader charges", "method": {"name": "r²SCAN, with Bader's analysis of the density", "program": "our DFT code", "known_error": "In our tests on over 100 crystals, our DFT code's and VASP's mean charges of an element differed by 0.01 e in the median, and by about 0.3 e at most, in perchlorates, where our DFT code's match a calculation with all the electrons."}, "notes": ["Sites are numbered by element in the order of the structure's list, and are given only where an element's atoms differ by 0.05 e or more.", "A Bader charge is not an oxidation state: in a salt it's usually smaller, and in an alloy it also counts how the atoms share the space.", "Our own script averages the atoms' charges, and gives any maximum of the density on a bond between two like atoms of a non-metal or metalloid to those atoms.", "Electrons between the atoms, as in an electride, count as an atom's unless the density has a maximum there."], "values": {"mean_charges_e": {"Ti": 1.24, "Al": -0.82, "O": -1.47, "N": -1.87}, "charges_of_unlike_sites_e": {"Ti1": 1.14, "Ti2": 1.35}, "mean_basin_volumes_Å3": {"Ti": 10.7, "Al": 19.9, "O": 10.3, "N": 10.9}}, "structure": {"cell": {"a": 2.94, "c": 13.845}, "sites": [["Ti", "2d", "1/3", "2/3", 0.0939], ["Ti", "2d", "1/3", "2/3", 0.415], ["Al", "2d", "1/3", "2/3", 0.7481], ["O", "1a", 0, 0, 0], ["N", "1b", 0, 0, 0.5]], "relaxed_in": "r²SCAN", "starting_structure": "a calculated one, made by putting other elements into a structure from the Materials Project or the Crystallography Open Database and relaxing it with the learned potential PET-OMat"}, "ground_state": {"method": "r²SCAN", "program": "our DFT code", "energy_above_hull_meV_per_atom": 38, "magnetic_order": "none"}, "run_times": {"this_property": ["Our DFT code, r²SCAN single point with Bader charges (8 atoms, 972 k-points): 13 s on 4 vCPUs (AMD EPYC)."]}}